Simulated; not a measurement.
{"formula": "IrHCl6", "space_group": "C2/m", "property": "Bader charges", "method": {"name": "r²SCAN+rVV10, with Bader's analysis of the density", "program": "our DFT code", "known_error": "In our tests on over 100 crystals, our DFT code's and VASP's mean charges of an element differed by 0.01 e in the median, and by about 0.3 e at most, in perchlorates, where our DFT code's match a calculation with all the electrons."}, "notes": ["A Bader charge is not an oxidation state: in a salt it's usually smaller, and in an alloy it also counts how the atoms share the space.", "Our own script averages the atoms' charges, and gives any maximum of the density on a bond between two like atoms of a non-metal or metalloid to those atoms.", "Electrons between the atoms, as in an electride, count as an atom's unless the density has a maximum there.", "The values leave out spin–orbit coupling.", "The remaining notes are on the crystal's structure and ground state.", "The ground state's two gaps alone don't show whether spin–orbit coupling has inverted the bands.", "Without a U, r²SCAN+rVV10 can turn an insulating oxide or halide with moments into a metal.", "The magnetic orders were compared without spin–orbit coupling, which is strong on Ir, and can change which is lowest.", "r²SCAN+rVV10 can give a metal moments that are too large, or that the real one lacks, and can choose the wrong order."], "caution": "The crystal's structure or ground state is in some doubt; see the notes after the results.", "values": {"mean_charges_e": {"Ir": 1.35, "H": 0.42, "Cl": -0.3}, "mean_basin_volumes_Å3": {"Ir": 13.5, "H": 2.4, "Cl": 26.1}}, "structure": {"cell": {"a": 6.093, "b": 10.296, "c": 5.979, "beta": 113.24}, "sites": [["Ir", "2a", 0, 0, 0], ["H", "2c", 0, 0, 0.5], ["Cl", "4i", 0.216, 0, 0.751], ["Cl", "8j", 0.2456, 0.1575, 0.2373]], "relaxed_in": "r²SCAN+rVV10", "starting_structure": "a calculated one from the Alexandria database"}, "ground_state": {"method": "r²SCAN+rVV10", "program": "our DFT code", "energy_above_hull_meV_per_atom": 40, "magnetic_order": "antiferromagnetic", "kind_of_order_is_decided_in_this_method": false}, "notes_on_the_results": {"notes": ["The remaining notes are on the crystal's structure and ground state.", "The magnetic order is undecided, since the lowest states are too close to rank with confidence.", "By the formula's charges, its Ir has four 5d electrons, and in an octahedron spin–orbit coupling usually leaves such an ion with no moment (J = 0). So the real crystal may well have no moments on Ir, and no order of them. In our tests K₂OsBr₆ and Ba₂YIrO₆ kept their moments even with the coupling, though both are really non-magnetic (Warzanowski et al., doi:10.1103/PhysRevB.108.125120, 2023; and Hammerath et al., arXiv:1707.06027, 2017)."]}, "run_times": {"this_property": ["Our DFT code, r²SCAN+rVV10 single point with Bader charges (16 atoms, 324 k-points, spin-polarised): 65 s on 16 vCPUs (Intel Xeon)."]}}